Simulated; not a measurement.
{"formula": "SnGe2Te3", "space_group": "Immm", "property": "Mössbauer parameters", "of": {"nucleus": "119Sn"}, "method": {"name": "r²SCAN+rVV10", "program": "dft", "known_error": "These runs use's own PAW data, which differ from the ground state's."}, "notes": ["The parameters are for atoms at rest. Velocities are for the γ ray of 23.87 keV. The splitting has the sign of eQVzz, for the excited level's tabulated quadrupole moment Q of −132 mb (Stone, IAEA, INDC(NDS)-0833, 2021).", "The isomer shift is against CaSnO₃ or SnO₂, from the density at the nucleus by a straight line that is fitted to the measured shifts of 27 sites. How well it ranks similar crystals hasn't been tested.", "Spin–orbit coupling is left out, which can move the gradients at and beside Sn and Te. In our tests it moved some heavy elements' by next to nothing, and Bi's in Bi₂Se₃ by over half."], "caution": "The crystal's structure or ground state is in some doubt; see the notes after the results.", "values": {"sites": {"Sn": {"isomer_shift_mm_per_s": 3.38, "quadrupole_splitting_mm_per_s": 0.25, "Vzz_1e21_V_per_m2": -2.98, "asymmetry": 0.07, "Vzz_axis": "along b (towards a neighbouring Te)"}}}, "structure": {"cell": {"a": 4.287, "b": 6.089, "c": 12.898}, "sites": [["Sn", "2a", 0, 0, 0], ["Ge", "4i", 0, 0, 0.3347], ["Te", "2d", 0.5, 0, 0.5], ["Te", "4j", 0.5, 0, 0.1762]], "relaxed_in": "r²SCAN+rVV10", "starting_structure": "a calculated one from the Alexandria database"}, "ground_state": {"method": "r²SCAN+rVV10", "program": "dft", "energy_above_hull_meV_per_atom": 47, "magnetic_order": "none"}, "notes_on_the_results": {"notes": ["By Löwdin's projections in the DFT code, Sn's valence shell holds 1.84 s and 2.02 p electrons, of which the p orbital along the axis of Vzz holds 0.69 electrons, and the two across it 0.67 each on average. These counts move charge from anions to cations, so they compare only between sites with like neighbours, and to about 0.03 electron. In our tests an imbalance of under 0.2 electron followed the gradient poorly. In a few test crystals an s electron was worth about +3.6 mm/s of shift, and a p electron −0.4.", "The remaining notes are on the crystal's structure and ground state.", "Another structure of this formula, one from OQMD in space group P-3m1, lies 7 meV per atom below the crystal.", "The ground state's bands, in r²SCAN+rVV10, touch or overlap only slightly, and that functional can close a real gap."]}, "run_times": {"this_property": ["r²SCAN+rVV10 single point with electric field gradients (6 atoms, 2,560 k-points): 2.7 min on 4 vCPUs (Intel Xeon).", "r²SCAN+rVV10 single point with electric field gradients on a coarser k-mesh as a check (6 atoms, 1,125 k-points): 47 s on 4 vCPUs (Intel Xeon).", "r²SCAN+rVV10 single point (6 atoms, 240 k-points): 16 s on 4 vCPUs (AMD EPYC).", "Together these used 15 vCPU-minutes."]}}